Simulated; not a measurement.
{"formula": "LaAt3", "space_group": "Cmcm", "property": "one free layer's structure and bands, and the energy to peel it off the crystal", "method": {"name": "r²SCAN+rVV10, with HSE06 for the gap that is marked so", "program": "dft", "known_error": "In our tests its exfoliation energies lay within the wide scatter of measurements for three crystals and 35% under the one measurement for a fourth, the gaps of 11 monolayers were on average a fifth narrower than tunnelling spectra give on a substrate (which itself narrows them), and the ionisation energies of three dichalcogenides were within 0.15 eV of the usual values on a substrate, so that with the narrow gaps their affinities came out 0.4 to 0.6 eV too large, while wide-gap BN's ionisation energy was 1.5 eV too small. Those tests were all without HSE06."}, "notes": ["The layer's other figures leave out spin–orbit coupling.", "The layer was relaxed with about 14 Å of vacuum between its images, keeping its symmetry, and wasn't tested for distortions or unstable vibrations. Its cell is converged to about 0.3% by its stress, with any steps made between relaxations in fixed cells.", "The space group and the ground state are the bulk crystal's, as are the sizes of the errors in the later notes, though their warnings about the method hold for the layer too.", "The remaining notes are on the crystal's structure and ground state.", "Nearly all the compounds of At from which the hull is built are copies of like elements' compounds, so a missing competing phase is likelier than usual.", "Spin–orbit coupling, left out unless a result names it, is strong in At. In our r²SCAN tests it raised four astatides' formation energies by 0.2 eV per At atom, lowered KAtF₄'s by as much, and narrowed the astatides' gaps by up to 0.9 eV.", "The gap in r²SCAN+rVV10 is typically 20 to 30% too narrow, by our tests.", "With spin–orbit coupling a gap in r²SCAN+rVV10 is usually too narrow, so it needn't be nearer the real one than the gap without."], "caution": "Some of these results are doubtful; see the notes after them.", "structure": {"free_layer": {"layer_group_in_its_standard_setting": "pmmn", "cell": {"a": 4.472, "b": 10.38, "gamma": 90.0}, "columns": ["element", "x", "y", "height_Å"], "atoms": [["La", 0.75, 0.25, -0.137], ["La", 0.25, 0.75, 0.137], ["At", 0.25, 0.25, -2.539], ["At", 0.75, 0.5655, -1.556], ["At", 0.75, 0.9345, -1.556], ["At", 0.25, 0.0655, 1.556], ["At", 0.25, 0.4345, 1.556], ["At", 0.75, 0.75, 2.539]], "relaxed_in": "r²SCAN+rVV10"}, "bulk_crystal": {"cell": {"a": 4.491, "b": 14.499, "c": 10.371}, "sites": [["La", "4c", 0, 0.2427, 0.25], ["At", "4c", 0, 0.5772, 0.25], ["At", "8f", 0, 0.1428, 0.5644]], "relaxed_in": "r²SCAN+rVV10", "starting_structure": "a guess, made by putting other elements into another crystal's structure, with its cell estimated from like compounds, by learned potentials and a fit to DFT's volumes"}}, "values": {"exfoliation_energy_meV_per_Å2": 15.3, "exfoliation_energy_meV_per_atom": 89, "layer_band_gap_eV": 2.15, "layer_gap_is_direct": true, "layer_valence_top_at": "Γ", "layer_conduction_bottom_at": "Γ", "layer_band_gap_hse06_eV": 2.58, "layer_band_gap_with_spin_orbit_eV": 1.49, "layer_ionisation_energy_eV": 5.73, "layer_electron_affinity_eV": 3.58, "layer_magnetic_order": "none", "layer_thickness_between_outermost_nuclei_Å": 5.08, "layer_strain_when_freed_percent": {"least": -0.4, "greatest": 0.1}, "layer_spacing_in_the_crystal_Å": 7.25, "shortest_contact_between_layers_Å": 4.35}, "ground_state": {"method": "r²SCAN+rVV10", "program": "dft", "energy_above_hull_meV_per_atom": 0, "magnetic_order": "none"}, "notes_on_the_results": {"notes": ["Where the edges lie is less sure than the gap, since other valleys may come close.", "In HSE06, by the DFT code, at the same positions and without spin–orbit coupling, the layer's gap is 2.58 eV, direct or nearly so. The crystal's gap in HSE06 is 2.16 eV.", "In the DFT code's r²SCAN+rVV10, the layer's gap is 1.49 eV with spin–orbit coupling and 2.15 eV without.", "The shortest contact between the crystal's layers is At–At, which may be partly a chemical bond, unlike those in the van der Waals crystals of our tests."]}, "run_times": {"this_property": ["r²SCAN+rVV10 single point, 11 runs (8 atoms): from 36 s to 2.2 min (both of those: 60 k-points) on 4 vCPUs, summing to 14 min.", "r²SCAN+rVV10 relaxation in a fixed cell, 4 runs (8 atoms, 15 k-points, cell with vacuum, 3 steps): 2.0 to 2.5 min each on 4 vCPUs (Intel Xeon), summing to 9.4 min.", "r²SCAN+rVV10 single point with band energies, 2 runs (8 atoms, bands at 36 k-points, cell with vacuum): 32 s (12 k-points) and 36 s (15 k-points) on 16 vCPUs (Intel Xeon).", "r²SCAN+rVV10 single point with band energies, 2 runs (8 atoms, bands at 10 k-points, cell with vacuum): 67 s (12 k-points) and 74 s (15 k-points) on 4 vCPUs (Intel Xeon).", "HSE06 single point (8 atoms, 10 k-points, cell with vacuum): 23 s on 32 vCPUs (Intel Xeon).", "HSE06 single point with band energies (8 atoms, 45 k-points, bands at 2 k-points): 43 s on 16 vCPUs (Intel Xeon).", "r²SCAN+rVV10+SOC single point with band energies, 2 runs (8 atoms, 8 k-points, cell with vacuum): 2.5 min (bands at 12 k-points) and 4.3 min (with a search for the band edges over many further k-points) on 16 vCPUs (Intel Xeon).", "Together these used 4.2 vCPU-hours."]}}